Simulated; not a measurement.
{"formula": "La3Se4", "space_group": "I-43d", "property": "relaxed structure and ground state", "method": {"name": "r²SCANh", "program": "dft", "in_general": "The crystal is relaxed with density functional theory in a plane-wave PAW code, using r²SCANh, a hybrid of r²SCAN with a tenth of exact exchange, with spin. DFT starts from a learned potential's guess (PET-MAD or PET-OMat) where that lies near the starting structure, and from the starting structure too where the guess goes far. A few collinear magnetic orders are tried wherever a moment survives, and the relaxation keeps the starting symmetry unless such an order lowers it. All this is at 0 K, for perfectly ordered crystals, without zero-point energy, spin–orbit coupling, a Hubbard U or long-range dispersion forces. Here r²SCAN relaxes each crystal first and searches its magnetic orders. r²SCANh then relaxes it again on a coarser k-mesh, and its energy is corrected to the usual mesh by the change that r²SCAN shows between the two. That leaves an error of about 2 meV per atom in an insulator, and up to 20 in a metal. Where both functionals give a crystal no moments and a gap of over 0.15 eV, and r²SCAN shows that the coarser mesh displaces its structure, that is corrected in the same way."}, "notes": ["r²SCANh began from r²SCAN's result, and ran on a coarser k-mesh. Its energy is corrected to the usual mesh by the change that r²SCAN shows between the two, which in a metal leaves it uncertain by 5 to 20 meV per atom."], "values": {"volume_Å3_per_atom": 26.85, "density_g_per_cm3": 6.47, "formation_energy_eV_per_atom": -2.358, "band_gap_eV": 0.0, "magnetic_order": "none"}, "structure": {"cell": {"a": 9.093}, "sites": [["La", "12a", 0.375, 0, 0.25], ["Se", "16c", 0.0741, 0.0741, 0.0741]], "relaxed_in": "r²SCANh", "starting_structure": "a measured one from the Crystallography Open Database", "before_relaxation": {"space_group": "I-43d", "cell": {"a": 9.06}, "sites": [["La", "12a", 0.375, 0, 0.25], ["Se", "16c", 0.075, 0.075, 0.075]]}}, "measured": ["Measured at an unlisted temperature: a = 9.060 Å (Solid Compound of Transition Elements, Int. Conference Stuttgart 1979, page 114, 1973; COD 1537932). The relaxed volume is 1.1% larger. In the measured cell, the relaxed fractional coordinates put every atom within 0.02 Å of its measured place."], "notes_on_the_results": {"notes": ["Relaxed La₃Se₄: space group I-43d, 14 atoms in the primitive cell, 26.85 Å³ per atom, 6.47 g/cm³", "Neighbours: La has 8 Se (4 at 3.06 and 4 at 3.24 Å). Se has 6 La (3 at 3.06 and 3 at 3.24 Å).", "Formation energy: −2.358 eV per atom, from double hcp La (space group P6_3/mmc) and trigonal Se (space group P3_121).", "Magnetism: no moments. No lower state with moments came from a search in r²SCAN. r²SCANh wasn't started with opposed spins, with which it often opens a gap in a salt whose d levels are partly filled. So such a state may lie lower.", "r²SCAN had relaxed the crystal to 26.95 Å³ per atom.", "Band gap (r²SCANh): none, so it is a metal."]}, "run_times": {"this_calculation": ["r²SCAN single point, 11 runs (14 atoms): from 11 s (108 k-points, light settings) to 61 s (5×5×5 k-mesh, spin-polarised, light settings) on 4 vCPUs, summing to 5.1 min.", "r²SCAN single point, 3 runs (spin-polarised, light settings): from 30 s (14 atoms, 5×5×5 k-mesh) to 2.5 min (28 atoms, 64 k-points) on 16 vCPUs, summing to 3.6 min.", "r²SCAN relaxation (14 atoms, 5×5×5 k-mesh, 4 steps): 10 s on 16 vCPUs (AMD EPYC).", "r²SCAN+U single point, 11 runs (14 atoms): from 10 s (5×5×5 k-mesh, light settings) to 51 s (5×5×5 k-mesh, spin-polarised, light settings) on 4 vCPUs, summing to 4.7 min.", "r²SCAN+U single point, 11 runs (spin-polarised): from 16 s (14 atoms, 256 k-points) to 2.2 min (28 atoms, 64 k-points, light settings) on 16 vCPUs, summing to 8.2 min.", "r²SCANh relaxation (14 atoms, 32 k-points, 4 steps): 3.2 min on 16 vCPUs (AMD EPYC).", "Together these used 4.7 vCPU-hours."]}}